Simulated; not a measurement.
{"formula": "Li2Cu4S3", "space_group": "C2/m", "property": "effective masses", "method": {"name": "r²SCAN without spin–orbit coupling or phonons, as the bare bands' conductivity masses, averaged over each edge's carriers at 300 K", "program": "The DFT code and BoltzTraP2 26.3.1"}, "notes": ["A carrier's mass is the harmonic mean over directions.", "The distance to the next band is the least at one k-point, among the states within 0.1 eV of the edge.", "The remaining notes are on the crystal's structure and ground state.", "r²SCAN puts Cu's and Ag's filled d levels too high, so such a compound's gap is typically 0.6 to 1.1 eV too narrow, and can close."], "caution": "Some of these results are doubtful; see the notes after them.", "structure": {"cell": {"a": 15.615, "b": 3.769, "c": 9.823, "beta": 107.85}, "sites": [["Li", "4i", 0.1762, 0, 0.4165], ["Li", "4i", 0.2717, 0, 0.1405], ["Cu", "4i", 0.0836, 0, 0.9672], ["Cu", "4i", 0.086, 0, 0.6146], ["Cu", "4i", 0.4569, 0, 0.8643], ["Cu", "4i", 0.4593, 0, 0.5946], ["S", "4i", 0.0128, 0, 0.259], ["S", "4i", 0.3306, 0, 0.4065], ["S", "4i", 0.3351, 0, 0.9386]], "relaxed_in": "r²SCAN", "starting_structure": "a calculated one from the Alexandria database"}, "values": {"electron_mass_mₑ": 1.2, "electron_masses_by_direction_mₑ": {"at 2° from c": 0.56, "along b": 2.7, "at 2° from the normal to the bc plane": 3.3}, "electron_density_of_states_mass_mₑ": 2.1, "effective_density_of_conduction_states_at_300_K_per_cm3": 7.9e+19, "conduction_bottom_at": "Γ", "distance_to_the_next_conduction_band_eV": 1.32, "hole_mass_mₑ": 0.49, "hole_masses_by_direction_mₑ": {"along b": 0.2, "at 2° from [10−1]": 1.7, "at 24° from [101]": 2.0}, "hole_density_of_states_mass_mₑ": 0.82, "effective_density_of_valence_states_at_300_K_per_cm3": 1.9e+19, "valence_top_at": "Γ", "distance_to_the_next_valence_band_eV": 0.29}, "ground_state": {"method": "r²SCAN", "program": "dft", "energy_above_hull_meV_per_atom": 29, "magnetic_order": "none"}, "notes_on_the_results": {"notes": ["The gap of these bands, 0.31 eV, is well under HSE06's with spin–orbit coupling, 0.95, so a light band's mass is probably too light.", "The remaining notes are on the crystal's structure and ground state.", "Learned potentials relaxed some other structures of this formula and put them higher, and DFT didn't calculate them, so one may still be lower."], "on_the_method": {"known_error": "These bands' gap is far from HSE06's, which our tests don't cover, and a light band's mass can then be off by a factor of two or more."}}, "run_times": {"this_property": ["r²SCAN single point with band energies, 5 runs (18 atoms, 96 k-points): from 10 s (bands at 69 k-points) to 85 s (bands at 285 k-points) on 16 vCPUs, summing to 3.5 min.", "BoltzTraP2, band interpolation and Boltzmann transport (18 atoms, 3 bands, 580 irreducible k-points): 6 s on 4 vCPUs (AMD EPYC).", "Together these used 56 vCPU-minutes."]}}